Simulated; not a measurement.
{"formula": "ZrPd", "space_group": "Cmcm", "property": "Raman spectrum", "method": {"name": "harmonic modes at Γ, from force constants by perturbation theory in r²SCAN", "program": "The DFT code, with our own scripts for the modes and their symmetries", "known_error": "In our tests on 8 metals, half of 23 measured Raman lines were met within 2.1%, but three were 13 to 15% off."}, "notes": ["The lines' areas aren't calculated.", "The k-points can move a metal's low modes far: in our tests a denser mesh raised one by half in one metal, and made a large imaginary one real in another.", "Wavevectors q are in the reciprocal axes of the conventional cell."], "caution": "Some of these results are doubtful; see the notes after them.", "structure": {"cell": {"a": 3.369, "b": 10.413, "c": 4.338}, "sites": [["Zr", "4c", 0, 0.1408, 0.25], ["Pd", "4c", 0, 0.4109, 0.25]], "relaxed_in": "r²SCAN", "starting_structure": "a calculated one from the Materials Project"}, "values": {"lines_allowed_by_symmetry": 6, "strongest_line_cm-1": null, "strongest_line_percent_of_area": null, "strongest_line_efficiency_1e-9_per_cm_per_sr": null, "total_efficiency_1e-9_per_cm_per_sr": null, "lines": [{"frequency_cm-1": 103, "symmetry": "B1g", "kinetic_energy_and_motion": "Pd 73%, Zr 27%"}, {"frequency_cm-1": 131, "symmetry": "B3g", "kinetic_energy_and_motion": "Zr 58%, Pd 42%"}, {"frequency_cm-1": 133, "symmetry": "B1g", "kinetic_energy_and_motion": "Zr 73%, Pd 27%"}, {"frequency_cm-1": 149, "symmetry": "Ag", "kinetic_energy_and_motion": "Pd 85%, Zr 15%"}, {"frequency_cm-1": 181, "symmetry": "Ag", "kinetic_energy_and_motion": "Zr 85%, Pd 15%"}, {"frequency_cm-1": 184, "symmetry": "B3g", "kinetic_energy_and_motion": "Pd 58%, Zr 42%"}], "optical_modes_by_where_symmetry_allows_them": {"Raman": "2Ag + 2B1g + 2B3g", "infrared": "B1u + B2u + B3u"}}, "ground_state": {"method": "r²SCAN", "program": "dft", "energy_above_hull_meV_per_atom": 0, "magnetic_order": "none"}, "notes_on_the_results": {"notes": ["In r²SCAN the crystal has no gap, so any laser would be in resonance.", "Its harmonic spectrum, by frozen waves, has a mode of 17i cm⁻¹ at q = (1/2, 1/2, 1/2), so the crystal may distort at 0 K, and all of this is for the undistorted structure."]}, "run_times": {"this_property": ["r²SCAN DFPT Γ-point phonons with their ground state (4 atoms, 2,646 k-points): 3.7 min on 16 vCPUs (AMD EPYC)."]}}